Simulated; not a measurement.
{"formula": "AlAs", "space_group": "F-43m", "property": "core-level binding energy in X-ray photoemission", "of": {"line": "Al 2p3/2"}, "method": {"name": "HSE06 without the valence electrons' spin–orbit coupling, with a core electron taken out of one atom in a supercell of 32 atoms, and the valence electrons relaxed (ΔSCF)", "program": "dft", "known_error": "In our tests without moments, this calculation in HSE06 missed 25 measured lines of B to Ti by 0.45 eV on average, mostly on the low side."}, "notes": ["The hole leaves the supercell charged. The DFT code adds 0.28 eV for its periodic images, with the electrons' permittivity of 8.2 that it gives in r²SCAN.", "Counted from the valence band's top, an energy tells as much of that top as of the atom's charge, and a spectrum that is counted from the Fermi level would lie higher.", "The energies are the calculation's own, with no measured line to set their scale. In the supercell, the DFT code's search for a lower state of the electrons was off. Satellites, vibrations and surfaces are left out.", "The remaining notes are on the crystal's structure and ground state.", "The gap in r²SCAN is typically 20 to 30% too narrow, by our tests."], "values": {"binding_energy_from_the_valence_band_top_eV": 72.63, "counted_from": "the valence band's top"}, "structure": {"cell": {"a": 5.678}, "sites": [["Al", "4a", 0, 0, 0], ["As", "4c", 0.25, 0.25, 0.25]], "relaxed_in": "r²SCAN", "starting_structure": "a measured one from the Crystallography Open Database"}, "ground_state": {"method": "r²SCAN", "program": "dft", "energy_above_hull_meV_per_atom": 0, "magnetic_order": "none"}, "notes_on_the_results": {"notes": ["The same calculation in plain r²SCAN gives 74.37 eV. Part of that difference is the core's own, and alike in all of the element's crystals."]}, "run_times": {"this_property": ["HSE06 single point (2 atoms, 432 k-points): 8 s on 16 vCPUs (AMD EPYC).", "r²SCAN DFPT permittivity and Born charges with their ground state (2 atoms, 7×7×7 k-mesh, 7×7×7 k-mesh for the density and further k-points of its own for the field's response): 6 s on 4 vCPUs (AMD EPYC).", "pydefect, image-charge correction: 2 s on 4 vCPUs (AMD EPYC).", "HSE06 ΔSCF core-level binding energy from a ground state and a spin-polarised core-hole run (32 atoms, 3×3×3 k-mesh): 5.8 min on 16 vCPUs (AMD EPYC).", "r²SCAN single point (2 atoms, 432 k-points): 4 s on 4 vCPUs (AMD EPYC).", "r²SCAN ΔSCF core-level binding energy from a ground state and a spin-polarised core-hole run (32 atoms, 3×3×3 k-mesh): 26 s on 16 vCPUs (AMD EPYC).", "Together these used 1.7 vCPU-hours."]}}